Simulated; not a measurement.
{"material": "Nb₃Au₂ on AlAs(001)", "family": "metallic compounds on III–V and II–VI semiconductors", "design": {"semiconductor": "AlAs", "face": "(001)", "contact": "Nb3Au2"}, "name": "Nb₃Au₂ on AlAs(001)", "semiconductor": "AlAs", "semiconductor_face": "(001)", "contact": "Nb3Au2", "contact_structure": "relaxed from COD 1510447", "contact_space_group": "I4/mmm", "spin": "none, so any magnetic order is left out", "terminating_element": null, "segregated_element": null, "method": "Periodic cells of alternating semiconductor and contact, each with two interfaces and its own orientation of the contact, which takes the strain. The learned potential PET-MAD chose each cell's endings and arrangement. Our DFT code then relaxed all but the semiconductor's middle in r²SCAN (PAW, 480 eV). A barrier joins r²SCAN's Fermi level to the bulk's HSE06 band edges through the electrostatic potential in that middle, with spin–orbit coupling in the valence edge. It and the interface energy are means of the cell's two interfaces. The interface energy is against the bulk semiconductor and the strained contact, whose strain energy is the learned potential's, at the chemical potentials given, which are in the middle of any range that is left free, and against the pure element for any added atoms. That with no reservoir has each cell at the potentials that favour it least, of those that the two crystals allow. A relaxation has settled once its forces are under 0.12 eV/Å and the next step promises under 0.03 eV, or once they are under 0.35 eV/Å and two steps have gained under 0.03 eV.", "check_against_measurements": {"summary": "This method failed its comparison with measurements on such contacts. Against 47 published barriers of cleanly laid contacts on III–V crystals, nearly all pure metals and two on an antimony-covered face, it was 0.30 eV off (root mean square), and 0.19 eV too low on average. The difference between two contacts on one crystal was 0.22 eV off, which is worse than the 0.17 eV of predicting none, though the difference between two semiconductors under one metal did beat that. These compounds, the ordered alloys and interface energies are unchecked. So these values are this method's, and aren't known to be a real contact's.", "properties": {}}, "notes": ["with one cell, the barrier is that of the arrangement found, and another search could give a different one", "arsenic's chemical potential is against its layers as r²SCAN relaxed them, which lie much further apart than in grey arsenic", "every interface is clean and at 0 K; the search lets the outer 3 to 4 Å of each crystal mix, which for a reactive metal can take up most or all of the contact, as that may be only 11 Å thick", "the search is short and can miss the lowest arrangement, and the barriers have no image lowering or band bending", "the k-mesh is shifted to leave out the zone's centre, so states at a band's very edge aren't sampled; a negative barrier means that the Fermi level lies in the band, and its size is rough", "VASP supplied the band edges' small steps from the k-mesh to the true extrema, and the spin–orbit shift"], "caution": "Some of these results are doubtful; see the notes after them.", "electron_barrier_eV": 0.94, "hole_barrier_eV": 1.05, "hse06_band_gap_eV": 1.99, "interface_energy_J_per_m2": 0.55, "interface_energy_with_no_reservoir_J_per_m2": 1.32, "values_are": "means over the cells", "cells_without_a_result": 0, "barrier_standard_error_eV": 0.14, "barrier_standard_error_is": "from the 0.14 eV by which such a contact's cells usually scatter", "chemical_potentials_against_the_elements_eV": {"Al": -0.63, "As": -0.63, "Nb": -0.16, "Au": -0.24}, "cells": [{"contact_face": "(001)", "contact_strains_percent": [5.5, 5.5], "area_angstrom2": 64.4, "formula": "Al32As38Au20Nb45", "electron_barrier_eV": 0.94, "hole_barrier_eV": 1.05, "interface_energy_J_per_m2": 0.55, "k_mesh": [4, 4, 1], "largest_force_eV_per_angstrom": 0.05, "relaxation_settled": true, "thickest_mixed_layer_angstrom": 0.0, "contact_atoms": 65, "contact_atoms_over_3.6_angstrom_from_the_semiconductors": 45, "structure_from_the_learned_potential": {"lattice_angstrom": [[8.028, 0.0, 0.0], [0.0, 8.028, 0.0], [0.024, 0.053, 43.447]], "species": ["Nb", "Nb", "Nb", "Nb", "Nb", "Nb", "Nb", "Nb", "Nb", "Nb", "Nb", "Nb", "Nb", "Nb", "Nb", "As", "As", "As", "As", "As", "Al", "Al", "Al", "Al", "As", "As", "As", "As", "Al", "Al", "Al", "Al", "As", "As", "As", "As", "Al", "Al", "Al", "Al", "As", "As", "As", "As", "Al", "Al", "Al", "Al", "As", "As", "As", "As", "Al", "Al", "Al", "Al", "As", "As", "As", "As", "Al", "Al", "Al", "Al", "As", "As", "As", "As", "Al", "Al", "Al", "Al", "As", "As", "As", "As", "Al", "Al", "Al", "Al", "As", "As", "As", "As", "As", "Nb", "Nb", "Nb", "Nb", "Nb", "Nb", "Nb", "Nb", "Nb", "Nb", "Nb", "Nb", "Nb", "Nb", "Nb", "Au", "Au", "Au", "Au", "Au", "Au", "Au", "Au", "Au", "Au", "Nb", "Nb", "Nb", "Nb", "Nb", "Nb", "Nb", "Nb", "Nb", "Nb", "Nb", "Nb", "Nb", "Nb", "Nb", "Au", "Au", "Au", "Au", "Au", "Au", "Au", "Au", "Au", "Au"], "cartesian_positions_angstrom": [[3.228, 3.596, -15.885], [4.842, 0.38, -15.884], [1.62, 6.812, -15.873], [6.446, 5.194, -15.872], [0.019, 1.988, -15.866], [2.398, 1.212, -14.469], [5.658, 2.768, -14.468], [0.81, 4.387, -14.451], [7.241, 7.621, -14.446], [4.025, 6.005, -14.394], [3.197, 3.637, -12.86], [4.836, 0.34, -12.859], [6.41, 5.201, -12.842], [1.629, 6.804, -12.835], [8.028, 1.993, -12.644], [2.508, 1.176, -11.848], [5.517, 2.801, -11.846], [0.735, 4.455, -11.791], [7.305, 7.551, -11.785], [4.015, 6.0, -11.644], [1.985, 5.997, -10.043], [6.034, 6.05, -10.042], [6.672, 2.034, -9.804], [1.361, 1.97, -9.803], [2.079, 3.996, -8.565], [5.944, 0.019, -8.561], [6.136, 4.083, -8.521], [1.896, 7.956, -8.514], [4.085, 3.998, -7.13], [3.941, 0.017, -7.124], [7.947, 7.982, -7.078], [0.081, 4.06, -7.08], [4.014, 6.019, -5.713], [4.014, 2.008, -5.696], [8.028, 6.02, -5.639], [8.027, 2.007, -5.704], [6.021, 2.007, -4.257], [6.021, 6.021, -4.257], [2.007, 2.007, -4.257], [2.007, 6.021, -4.257], [6.021, 4.014, -2.838], [6.021, 0.0, -2.838], [2.007, 4.014, -2.838], [2.007, 0.0, -2.838], [0.0, 0.0, -1.419], [0.0, 4.014, -1.419], [4.014, 0.0, -1.419], [4.014, 4.014, -1.419], [0.0, 2.007, 0.0], [0.0, 6.021, 0.0], [4.014, 2.007, 0.0], [4.014, 6.021, 0.0], [2.007, 6.021, 1.419], [2.007, 2.007, 1.419], [6.021, 6.021, 1.419], [6.021, 2.007, 1.419], [2.007, 0.0, 2.838], [2.007, 4.014, 2.838], [6.021, 0.0, 2.838], [6.021, 4.014, 2.838], [4.014, 4.014, 4.257], [4.014, 0.0, 4.257], [8.028, 4.014, 4.257], [8.028, 0.0, 4.257], [4.016, 6.021, 5.714], [4.015, 2.006, 5.64], [8.028, 6.02, 5.697], [8.03, 2.006, 5.703], [5.977, 2.088, 7.077], [2.054, 1.929, 7.08], [1.992, 5.95, 7.127], [6.039, 6.096, 7.13], [2.081, 3.902, 8.518], [5.953, 0.118, 8.523], [1.986, 7.955, 8.562], [6.045, 4.086, 8.561], [7.999, 0.657, 9.808], [0.037, 3.373, 9.811], [4.046, 3.994, 10.042], [3.984, 0.014, 10.041], [4.048, 6.024, 11.639], [2.496, 1.285, 11.784], [5.589, 2.742, 11.79], [0.844, 4.516, 11.845], [7.248, 7.529, 11.853], [0.03, 2.014, 12.644], [3.243, 3.642, 12.834], [4.846, 0.391, 12.843], [6.412, 5.206, 12.855], [1.681, 6.845, 12.858], [4.048, 6.04, 14.394], [2.433, 1.229, 14.447], [5.668, 2.827, 14.45], [0.814, 4.413, 14.468], [7.283, 7.676, 14.471], [0.04, 2.036, 15.863], [3.243, 3.637, 15.868], [4.86, 0.434, 15.868], [6.457, 5.245, 15.878], [1.646, 6.857, 15.878], [5.66, 2.833, 17.345], [0.841, 4.442, 17.352], [7.265, 7.652, 17.355], [4.053, 6.047, 17.321], [2.447, 1.235, 17.345], [3.254, 3.642, 18.795], [6.46, 5.242, 18.802], [4.856, 0.423, 18.796], [1.651, 6.85, 18.802], [0.042, 2.033, 18.801], [5.66, 2.837, 20.274], [0.844, 4.444, 20.277], [7.266, 7.655, 20.278], [4.055, 6.049, 20.27], [2.45, 1.234, 20.274], [0.042, 2.041, 21.724], [3.254, 3.648, 21.722], [1.649, 6.857, 21.725], [6.463, 5.252, 21.725], [4.859, 0.434, 21.722], [5.662, 2.843, 23.166], [0.844, 4.449, 23.169], [7.269, 7.659, 23.169], [4.056, 6.054, 23.173], [2.451, 1.237, 23.166], [0.043, 2.038, 24.64], [3.253, 3.647, 24.638], [1.652, 6.853, 24.645], [6.461, 5.251, 24.646], [4.861, 0.429, 24.639], [5.665, 2.839, 26.088], [0.844, 4.444, 26.095], [7.275, 7.657, 26.096], [4.059, 6.051, 26.119], [2.454, 1.235, 26.088]]}, "structure_relaxed_in_r2scan": {"lattice_angstrom": [[8.028, 0.0, 0.0], [0.0, 8.028, 0.0], [0.03, 0.048, 43.452]], "species": ["Nb", "Nb", "Nb", "Nb", "Nb", "Nb", "Nb", "Nb", "Nb", "Nb", "Nb", "Nb", "Nb", "Nb", "Nb", "As", "As", "As", "As", "As", "Al", "Al", "Al", "Al", "As", "As", "As", "As", "Al", "Al", "Al", "Al", "As", "As", "As", "As", "Al", "Al", "Al", "Al", "As", "As", "As", "As", "Al", "Al", "Al", "Al", "As", "As", "As", "As", "Al", "Al", "Al", "Al", "As", "As", "As", "As", "Al", "Al", "Al", "Al", "As", "As", "As", "As", "Al", "Al", "Al", "Al", "As", "As", "As", "As", "Al", "Al", "Al", "Al", "As", "As", "As", "As", "As", "Nb", "Nb", "Nb", "Nb", "Nb", "Nb", "Nb", "Nb", "Nb", "Nb", "Nb", "Nb", "Nb", "Nb", "Nb", "Au", "Au", "Au", "Au", "Au", "Au", "Au", "Au", "Au", "Au", "Nb", "Nb", "Nb", "Nb", "Nb", "Nb", "Nb", "Nb", "Nb", "Nb", "Nb", "Nb", "Nb", "Nb", "Nb", "Au", "Au", "Au", "Au", "Au", "Au", "Au", "Au", "Au", "Au"], "cartesian_positions_angstrom": [[3.217, 3.607, -15.895], [4.83, 0.374, -15.894], [1.609, 6.822, -15.868], [6.438, 5.185, -15.869], [0.009, 1.988, -15.901], [2.391, 1.225, -14.493], [5.653, 2.754, -14.496], [0.822, 4.367, -14.471], [7.223, 7.639, -14.468], [4.023, 6.005, -14.422], [3.173, 3.637, -12.828], [4.865, 0.343, -12.827], [6.446, 5.181, -12.841], [1.599, 6.827, -12.836], [8.033, 1.99, -12.676], [2.494, 1.176, -11.845], [5.545, 2.803, -11.85], [0.758, 4.444, -11.77], [7.287, 7.563, -11.766], [4.02, 6.003, -11.651], [1.981, 6.051, -10.066], [6.047, 5.991, -10.064], [6.678, 1.992, -9.828], [1.359, 2.015, -9.832], [2.063, 4.042, -8.574], [5.964, -0.031, -8.57], [6.11, 4.043, -8.516], [1.92, 7.996, -8.51], [4.064, 4.0, -7.127], [3.965, 0.013, -7.123], [7.962, 7.978, -7.082], [0.067, 4.061, -7.084], [4.014, 6.019, -5.703], [4.014, 2.008, -5.688], [8.028, 6.019, -5.634], [8.028, 2.007, -5.703], [6.021, 2.007, -4.257], [6.021, 6.021, -4.257], [2.007, 2.007, -4.257], [2.007, 6.021, -4.257], [6.021, 4.014, -2.838], [6.021, 0.0, -2.838], [2.007, 4.014, -2.838], [2.007, 0.0, -2.838], [0.0, 0.0, -1.419], [0.0, 4.014, -1.419], [4.014, 0.0, -1.419], [4.014, 4.014, -1.419], [0.0, 2.007, 0.0], [0.0, 6.021, 0.0], [4.014, 2.007, 0.0], [4.014, 6.021, 0.0], [2.007, 6.021, 1.419], [2.007, 2.007, 1.419], [6.021, 6.021, 1.419], [6.021, 2.007, 1.419], [2.007, 0.0, 2.838], [2.007, 4.014, 2.838], [6.021, 0.0, 2.838], [6.021, 4.014, 2.838], [4.014, 4.014, 4.257], [4.014, 0.0, 4.257], [8.028, 4.014, 4.257], [8.028, 0.0, 4.257], [4.017, 6.022, 5.701], [4.016, 2.007, 5.632], [8.026, 6.021, 5.686], [8.028, 2.007, 5.702], [5.974, 2.075, 7.081], [2.057, 1.943, 7.077], [1.994, 5.972, 7.117], [6.035, 6.072, 7.125], [2.04, 3.929, 8.503], [5.993, 0.092, 8.513], [2.039, 7.971, 8.563], [5.994, 4.071, 8.57], [8.045, 0.662, 9.82], [-0.005, 3.37, 9.828], [3.984, 3.989, 10.06], [4.043, 0.027, 10.056], [4.047, 6.034, 11.644], [2.486, 1.276, 11.758], [5.607, 2.774, 11.766], [0.847, 4.508, 11.836], [7.247, 7.56, 11.847], [0.034, 2.022, 12.672], [3.223, 3.616, 12.828], [4.869, 0.436, 12.837], [6.412, 5.187, 12.821], [1.679, 6.879, 12.82], [4.046, 6.042, 14.416], [2.413, 1.214, 14.462], [5.685, 2.84, 14.466], [0.799, 4.41, 14.486], [7.299, 7.672, 14.492], [0.039, 2.029, 15.897], [3.23, 3.63, 15.862], [4.868, 0.431, 15.864], [6.446, 5.238, 15.889], [1.652, 6.85, 15.888], [5.643, 2.827, 17.363], [0.832, 4.451, 17.372], [7.267, 7.641, 17.376], [4.05, 6.045, 17.338], [2.459, 1.236, 17.361], [3.242, 3.645, 18.794], [6.445, 5.236, 18.799], [4.858, 0.419, 18.795], [1.656, 6.856, 18.798], [0.038, 2.033, 18.8], [5.654, 2.832, 20.247], [0.837, 4.447, 20.25], [7.266, 7.648, 20.251], [4.051, 6.047, 20.244], [2.449, 1.235, 20.246], [0.039, 2.035, 21.724], [3.249, 3.642, 21.723], [1.646, 6.852, 21.725], [6.46, 5.246, 21.725], [4.856, 0.429, 21.724], [5.654, 2.836, 23.196], [0.839, 4.448, 23.201], [7.269, 7.653, 23.201], [4.054, 6.051, 23.204], [2.453, 1.238, 23.197], [0.04, 2.037, 24.647], [3.244, 3.657, 24.649], [1.653, 6.859, 24.654], [6.455, 5.244, 24.653], [4.864, 0.418, 24.649], [5.65, 2.834, 26.072], [0.836, 4.459, 26.085], [7.272, 7.643, 26.086], [4.054, 6.051, 26.109], [2.459, 1.242, 26.074]]}}], "notes_on_the_results": {"notes": ["in cell 1 the two interfaces together are rich in the semiconductor's anions, as the search could choose among a face's endings and add atoms; a real contact with fewer to draw on could have another barrier", "the search could add or remove atoms at the chemical potentials given, as if from a reservoir, and the interface energy includes what that gained; had the two crystals been their only source, with pure elements left over, the same cells would give 1.32 J/m², or less if those elements reacted in turn"]}, "run_times": ["structure search with the learned potential PET-MAD, 2 runs (135 to 147 atoms): 460 to 502 s each on 16 vCPUs (Intel Xeon).", "r²SCAN relaxation in our DFT code (135 atoms): 281 s on 16 vCPUs (Intel Xeon).", "r²SCAN single point in our DFT code (135 atoms): 1,266 s on 16 vCPUs (Intel Xeon)."]}